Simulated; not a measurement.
{"fragment": "SiI2", "formula": "SiI2", "covered_by": "Si*, 16 in the cell, or 11.8 a nm²", "face": "Mo₃Si(110)", "about": "Part of a network of reactions for the thermal atomic layer deposition of Mo3Si on itself. The slab was cut from the crystal at rev-vdW-DF2's lattice (a = 4.891 Å), and is 6.7 Å thick, with its lowest 44% of atoms held and Si outermost. In rev-vdW-DF2 it had the lowest surface energy of 15 endings of 5 low-index faces that aren't polar, each in its smallest cell, at chemical potentials midway between those of the film's equilibria with its two neighbouring solids. In rev-vdW-DF2's tests of this slab with Cl, CO and an adatom, a finer k-mesh than the energies' moved an energy of adsorption by up to 0.008 eV (0.5%), a wider cell (where the site was the same) by 0.005 eV (0.3%), and more held layers by 0.05 eV (3.1%), where the percentages are of those energies' mean size.", "method": "Plane-wave PAW DFT in our DFT code. rev-vdW-DF2 made the structures and vibrations, from starts that learned potentials proposed, and r²SCAN+rVV10, optB88-vdW and RPBE are single points on those structures. optB88-vdW is close kin to rev-vdW-DF2, so their agreement shows little. RPBE has no dispersion, so it binds large fragments too weakly, to the slab and to each other. A star marks what is adsorbed. Energies are electronic, with no zero-point energy unless they say so. PET-MAD ran with D3 dispersion. The slab is Mo48Si24, with its lowest 32 atoms held, in a cell of 1.35 nm² by 25 Å, with a dipole correction. Its k-mesh is 2×2 shifted for structures and 3×3 shifted for energies, which are extrapolated from a Gaussian smearing of 0.2 eV. Each energy had a search for lower electronic states. rev-vdW-DF2's also tested for a magnet, and the other methods have spin only where it found one. In a bond or a structure the slab's atoms are marked (s) and the layer's (l), and z is from the slab's highest atom under the layer alone. Atoms count as bonded within 1.22 times the sum of their covalent radii plus 0.1 Å, and hollows of different stacking aren't told apart. Wavenumbers are with the slab held still, so by the reduced mass the stretch of a bond to one of its atoms is too low, by up to about half where that atom is much the lighter. The layer is held still too, so the stretch of a heavy atom's bond to one of its light atoms can be several times too low. The layer serves as the surface. Its atoms stay near their places in the lowest arrangement found in which all touch the slab, and none of the slab's moves by over about 1.8 Å. Each energy is taken against that layer alone. Whatever the equation names is added to the whole layer. Whether such a layer would form, or last at a process's temperature, isn't tested here.", "the_layer_alone_in_rev-vdW-DF2": {"copies_by_their_bonds": {"Si to 2 Mo and 2 Si": 10, "Si to 3 Mo and 2 Si": 4, "Si to 1 Mo and 1 Si": 2}, "contacts_of_bonding_length_between_copies": {"Si–Si": 18}}, "known_errors": ["Against 9 binding energies of H, O and small molecules on Ru, Rh and Ir, derived from measurements, the mean absolute error was 0.33 eV (29% of the mean size) in rev-vdW-DF2, 0.49 (43%) in r²SCAN+rVV10, 0.33 (29%) in optB88-vdW and 0.29 (25%) in RPBE. In rev-vdW-DF2, all of them were too strong. RPBE's error is mostly that of NH₃ and two alkanes, which it binds too weakly or not at all. In rev-vdW-DF2, 7 differences between them of over 0.2 eV (0.61 on average) were 25% off, and 100% had the right sign. So rev-vdW-DF2 missed our pass mark (0.2 eV and 25%, with differences under 50% off and 85% right in sign). Trends between faces are barely tested. No measured case had a halogen, a precursor or a large ligand, or was on Mo or a compound.", "That check is of clean faces. Among spectators only two values were checked, water's binding among O on Ru and CO's barrier to burning among O on Rh (with 0.44 of a layer, against the measured 0.5), and the mean absolute error was 0.18 eV (20% of the mean size) in rev-vdW-DF2, 0.33 (37%) in r²SCAN+rVV10, 0.18 (21%) in optB88-vdW and 0.27 (30%) in RPBE. These are too few for a pass.", "A lower arrangement may exist. A fragment that is no step's reactant has seldom had such a start.", "Of 161 random states and tops on covered faces, a search twice as long from another seed found one lower by over 0.1 eV for 29 (18%), by 1.12 eV at most, and only a higher one for 25. It found one for 1 of the 2 that had none.", "In 14 random cases with no spin in the narrower cells, VASP's r²SCAN+rVV10 gave the saddles' heights over their two ends within 0.008 eV of this program's on average (1.0% of their mean size), and 0.04 eV at worst."], "search": "The learned potential PET-MAD relaxed 112 starts, and then 64 changes to the lowest. Another learned potential relaxed the lowest again, with more starts. DFT relaxed 5 of the proposed structures.", "reaction": "SiI2(g) → SiI2*", "its_energy_eV": {"covered": {"rev-vdW-DF2": -2.32, "r²SCAN+rVV10": -2.57, "optB88-vdW": -2.33, "RPBE": -1.37, "range": "1.20 eV, 56% of their mean size (0.25 eV without RPBE)", "signs": "agree"}, "clean": {"rev-vdW-DF2": -2.97, "r²SCAN+rVV10": -3.07, "optB88-vdW": -2.9, "RPBE": -1.82}}, "rise_from_the_clean_face_eV": {"rev-vdW-DF2": 0.64, "r²SCAN+rVV10": 0.5, "optB88-vdW": 0.56, "RPBE": 0.45, "range": "0.19 eV, 35% of their mean size (0.14 eV without RPBE)", "signs": "agree"}, "in_rev-vdW-DF2": {"bonded": "Si to 2 Si", "bonded_on_the_clean_face": "I to 1 Mo (×2); Si to 1 Mo and 1 Si", "bonds_to_the_slab_Å": {"Si2–Si(l)": [2.38, 2.41]}, "own_bonds_Å": {"I1–Si2": 2.51, "Si2–I3": 2.5}, "bader_charge_e": -0.17, "bader_charges_e": {"I1": -0.44, "Si2": 0.7, "I3": -0.44}, "work_function_eV": {"the_layer_alone": 4.67, "with_it": 4.81}, "wavenumbers_cm-1": "22 28 35 53 66 107 308 338 352", "structure_Å": "I1 0.00 0.00 4.50; Si2 -1.78 -1.01 3.04; I3 -3.77 -1.48 4.48; Si(l) -2.23 0.74 1.50; Si(l) -1.18 -2.88 1.66"}, "doubts": ["Some of these results are doubtful; see the notes after them."], "notes_on_the_results": {"doubts": ["SiI2* moves distant atoms of the slab or the layer by up to 0.45 Å, so its energy may include a change of the face itself.", "In rev-vdW-DF2 1 of 5 starts of SiI2* didn't stay as they were. The lowest of those moved an atom of the surface by 1.6 Å, 0.18 eV above the given state.", "In rev-vdW-DF2 1 of 5 starts of SiI2* on the clean face didn't stay as they were. The lowest of those became 2 I* + Si*, 0.32 eV below the given state, which may be short-lived."]}, "run_times": ["a search for a fragment's layers with the learned potential PET-MAD (104 atoms): 2,033 s on 16 vCPUs (AMD EPYC).", "anneals by molecular dynamics, and relaxations with a learned potential, and not DFT (88 atoms): 132 s on one shared H100.", "relaxations with a learned potential, and not DFT, 2 runs (88 to 91 atoms): 1 to 10 s each on one shared H100.", "rev-vdW-DF2 relaxation of a slab in our DFT code, 10 runs (88 to 91 atoms): 68 to 359 s each on 16 vCPUs (AMD EPYC, Intel Xeon).", "rev-vdW-DF2 single point on a slab in our DFT code, with a search for lower electronic states, 4 runs (88 to 91 atoms): 18 to 527 s each on 16 vCPUs (AMD EPYC, Intel Xeon).", "a search for a fragment's poses with the learned potential PET-MAD (91 atoms): 403 s on 16 vCPUs (AMD EPYC).", "r²SCAN+rVV10 single point on a slab in our DFT code, with a search for lower electronic states, 2 runs (88 to 91 atoms): 151 to 165 s each on 16 vCPUs (AMD EPYC).", "optB88-vdW single point on a slab in our DFT code, with a search for lower electronic states, 2 runs (88 to 91 atoms): 87 to 116 s each on 16 vCPUs (Intel Xeon).", "RPBE single point on a slab in our DFT code, with a search for lower electronic states, 2 runs (88 to 91 atoms): 85 to 92 s each on 16 vCPUs (Intel Xeon).", "rev-vdW-DF2 force constants of an adsorbate by finite differences in our DFT code (91 atoms): 600 s on 16 vCPUs (Intel Xeon)."]}